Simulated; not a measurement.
{"formula": "Y3Au2Si4", "space_group": "C2/m", "property": "Mössbauer parameters", "of": {"nucleus": "197Au"}, "method": {"name": "r²SCAN", "program": "dft", "known_error": "Those of linear gold(I) were 11 to 38% too small, and those of square-planar gold(III) up to 1.9 mm/s off, most of all where the measured one is near zero."}, "notes": ["Spin–orbit coupling is left out, which can move the gradients at and beside Au. In our tests it moved some heavy elements' by next to nothing, and Bi's in Bi₂Se₃ by over half.", "The line was fitted to shifts from −1.47 to +2.45 mm/s, so one outside that range may be further off."], "structure": {"cell": {"a": 10.805, "b": 4.189, "c": 8.185, "beta": 101.46}, "sites": [["Y", "2a", 0, 0, 0], ["Y", "4i", 0.3357, 0, 0.3288], ["Au", "4i", 0.3883, 0, 0.7205], ["Si", "4i", 0.0545, 0, 0.3912], ["Si", "4i", 0.2765, 0, 0.9466]], "relaxed_in": "r²SCAN", "starting_structure": "a calculated one from the Open Quantum Materials Database"}, "values": {"sites": {"Au": {"isomer_shift_mm_per_s": null, "quadrupole_splitting_mm_per_s": 2.37, "Vzz_1e21_V_per_m2": 22.2, "asymmetry": 0.19, "Vzz_axis": "at 89° to its shortest bond (to Si)"}}}, "ground_state": {"method": "r²SCAN", "program": "dft", "energy_above_hull_meV_per_atom": 0, "magnetic_order": "none"}, "notes_on_the_results": {"notes": ["The parameters are for atoms at rest. Velocities are for the γ ray of 77.3 keV. The splitting has the sign of eQVzz, for the ground level's tabulated quadrupole moment Q of +547 mb (Stone, IAEA, INDC(NDS)-0833, 2021).", "At Au the isomer shift comes out as +4.51 mm/s.", "By Löwdin's projections in the DFT code, Au's d orbitals hold 9.51 electrons, and dxy + dx²−y² − (dxz + dyz)/2 − dz² is −0.09, with z along the axis of Vzz. These counts move charge from anions to cations, so they compare only between sites with like neighbours, and to about 0.03 electron. A positive imbalance makes Vzz more positive, but uneven p orbitals, which aren't counted, often outweigh it.", "The isomer shift is against a source in Pt, from the density at the nucleus by a straight line that is fitted to the measured shifts of 12 sites. It misses those by nearly a fifth of their range, so the shift isn't given as a value."]}, "run_times": {"this_property": ["r²SCAN single point with electric field gradients (9 atoms, 2,430 k-points): 51 s on 16 vCPUs (Intel Xeon).", "r²SCAN single point with electric field gradients on a coarser k-mesh as a check (9 atoms, 1,176 k-points): 69 s on 4 vCPUs (Intel Xeon).", "r²SCAN single point (9 atoms, 480 k-points): 9 s on 16 vCPUs (AMD EPYC).", "Together these used 21 vCPU-minutes."]}}